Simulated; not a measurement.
{"step": "NH3* + Br* → NH2* + HBr*", "face": "C49-TiSi₂(021)", "about": "Part of a network of reactions for the thermal atomic layer deposition of TiSi2 on itself. The slab was cut from the crystal at rev-vdW-DF2's lattice (a = 3.537, b = 13.585, c = 3.572 Å), and is 8.6 Å thick, with its lowest 56% of atoms held and Si outermost. In rev-vdW-DF2 it had the lowest surface energy, by only 0.1%, of 34 endings of 9 low-index faces that aren't polar, each in its smallest cell, at chemical potentials midway between those of the film's equilibria with its two neighbouring solids. In rev-vdW-DF2's tests of this slab with Cl, CO and an adatom, a finer k-mesh than the energies' moved an energy of adsorption by up to 0.010 eV (0.7%), a wider cell (where the site was the same) by 0.01 eV (0.8%), and more held layers by 0.04 eV (3.3%), where the percentages are of those energies' mean size. By rev-vdW-DF2's static energies this ending would take up more Si even at the film's Si-poor limit, so a lone fragment here binds to a face that would probably be partly covered. The solid TiSi2 of a cycle's reactions is the usual form, against which this one's static energy is -0.015 eV an atom in rev-vdW-DF2. The film is taken to be this form of the crystal, though it may grow in another, or be amorphous.", "method": "Plane-wave PAW DFT in our DFT code. rev-vdW-DF2 made the structures and vibrations, from starts that learned potentials proposed, and r²SCAN+rVV10, optB88-vdW and RPBE are single points on those structures. optB88-vdW is close kin to rev-vdW-DF2, so their agreement shows little, and RPBE has no dispersion, so it binds large fragments too weakly. A star marks what is adsorbed. Each fragment is alone in its cell on a clean face, where a film that grows is crowded and rough. Energies are electronic, with no zero-point energy unless they say so. The slab is Ti30Si60, with its lowest 50 atoms held, in a cell of 1.36 nm² by 25 Å, with a dipole correction. Its k-mesh is 2×2 shifted for structures and 3×3 for energies, which are extrapolated from a Gaussian smearing of 0.2 eV. Each energy had a search for lower electronic states. rev-vdW-DF2's also tested for a magnet, and the other methods have spin only where it found one. Wavenumbers are with the slab held still, so by the reduced mass the stretch of a bond to one of its atoms is too low, by up to about half where that atom is much the lighter. Reactants and products are each at their lowest found, and apart, from runs that aren't among those timed here. Atoms count as bonded within 1.22 times the sum of their covalent radii plus 0.1 Å, and hollows of different stacking aren't told apart.", "search": "The learned potential PET-MAD began 18 scans and 40 guesses with the bonds half made, and refined the lowest, which it also tried at 24 other places. Another learned potential climbed from 32 copies of the lowest tops. DFT tried 2 of the lowest paths, and a lower one may exist. Moves between sites and conformers are taken to be faster than the step. One calculator jumped between all these structures, which is the likely cause of any warning on its trajectory's energy.", "known_errors": ["Against 15 barriers of small molecules on Ru, Rh, Ir and NiAl, derived from measurements (three are those of functionals that match molecular beams, one of them RPBE), the mean absolute error was 0.41 eV (46% of the mean size) in rev-vdW-DF2, 0.50 (55%) in r²SCAN+rVV10, 0.35 (39%) in optB88-vdW and 0.16 (18%) in RPBE. On average rev-vdW-DF2 put the 7 from the gas 0.56 eV (77%) too low, the 5 splittings on the surface 0.29 eV (31%) too low and the 3 recombinations 0.28 eV (22%) too high. In rev-vdW-DF2, 29 differences between them of over 0.2 eV (0.87 on average) were 58% off, and 86% had the right sign. So rev-vdW-DF2 missed our pass mark (0.2 eV and 25%, with differences under 50% off and 85% right in sign). RPBE met it. Trends between faces are barely tested. No measured case had a halogen, a precursor or a large ligand, or was on Mo or a silicide.", "A random 162 steps were searched again on PET-MAD alone, about three times as hard and from another seed. In rev-vdW-DF2 its top was over 0.1 eV lower (about 14% of a typical barrier) in 24, and that much higher in 11. Only 10 of the lower ones were converged saddles that lead to the products, and those were at most 0.5 eV lower.", "As a test of the program alone, VASP made r²SCAN+rVV10 single points on the same structures for 1099 steps of smaller fragments without spin. Its barriers differed from our DFT code's by a mean 0.004 eV (0.6% of their mean size), and by at most 0.03."], "outcome": "The top is a saddle that was converged on DFT's forces, with a negative curvature along its mode. DFT relaxations from its two sides gave the structures before and after it. Those could stop at 0.05 eV/Å, so either may be a shelf and no true minimum.", "top_above_the_reactants_eV": {"rev-vdW-DF2": 1.14, "r²SCAN+rVV10": 1.17, "optB88-vdW": 1.11, "RPBE": 0.98, "range": "0.19 eV, 17% of their mean size (0.06 eV without RPBE)"}, "reaction_energy_eV": {"rev-vdW-DF2": 0.71, "r²SCAN+rVV10": 0.74, "optB88-vdW": 0.68, "RPBE": 0.55, "range": "0.19 eV, 28% of their mean size (0.06 eV without RPBE)", "signs": "agree"}, "rates": {"about": "By transition-state theory, at kT/h over the highest in free energy of the top and the two sides, with no tunnelling, diffusion or count of equivalent paths. Where two fragments meet, a constant is per site, and is to be multiplied by both coverages. The adsorbate's atoms vibrate harmonically on a rigid slab, with imaginary modes and those under 50 cm⁻¹ raised to that, which understates the entropy of what is loosely bound.", "°C": [200, 300, 400], "forward": {"rev-vdW-DF2_zero_point_change_to_the_top_eV": -0.18, "rev-vdW-DF2_prefactor_over_the_top_at_300_°C_per_s": "1.1e+13", "log10_rate_constant_per_s": {"rev-vdW-DF2": [2.8, 4.6, 5.9], "r²SCAN+rVV10": [2.5, 4.3, 5.6], "optB88-vdW": [3.1, 4.8, 6.1], "RPBE": [4.5, 6.0, 7.1], "range": [2.0, 1.7, 1.5], "range_without_RPBE": [0.6, 0.5, 0.5]}}, "backward": {"rev-vdW-DF2_zero_point_change_to_the_top_eV": -0.02, "rev-vdW-DF2_prefactor_over_the_top_at_300_°C_per_s": "3.4e+12", "log10_rate_constant_per_s": {"rev-vdW-DF2": [8.2, 8.9, 9.5], "r²SCAN+rVV10": [8.2, 8.9, 9.5], "optB88-vdW": [8.1, 8.9, 9.4], "RPBE": [8.1, 8.9, 9.4], "range": [0.1, 0.0, 0.1], "range_without_RPBE": [0.1, 0.0, 0.1]}}}, "in_rev-vdW-DF2": {"apart": {"NH3*": "N to 1 Ti", "Br*": "Br to 1 Si and 1 Ti", "HBr*": "no bond to the slab", "NH2*": "N to 1 Si and 1 Ti"}, "along_the_path": {"before": {"eV_against_the_top_on_the_structures_mesh": -0.81, "parting_N1–H3_Å": 1.05, "forming_H3–Br5_Å": 2.32, "bonded": "N to 1 Si; Br to 1 Si"}, "top": {"eV_against_the_top_on_the_structures_mesh": 0.0, "parting_N1–H3_Å": 1.62, "forming_H3–Br5_Å": 1.55, "bonded": "N to 1 Si"}, "after": {"eV_against_the_top_on_the_structures_mesh": -0.43, "parting_N1–H3_Å": 3.54, "forming_H3–Br5_Å": 1.46, "bonded": "N to 1 Si and 1 Ti"}}, "at_the_top": {"bonds_to_the_slab_Å": {"N1–Si(s)": [1.81]}, "own_bonds_Å": {"N1–H2": 1.03, "N1–H4": 1.03, "H3–Br5": 1.55}, "bader_charge_e": -0.72, "bader_charges_e": {"N1": -1.45, "H2": 0.4, "H3": 0.27, "H4": 0.4, "Br5": -0.34}, "work_function_eV": {"clean": 4.95, "with_it": 4.91}, "largest_move_of_a_slab_atom_Å": 0.28, "wavenumbers_cm-1": "273i 17 47 63 155 408 493 584 762 867 905 1311 1476 3322 3424", "structure_Å": "N1 0.00 0.00 1.09; H2 0.96 -0.20 1.41; H3 -0.86 -0.98 2.05; H4 -0.33 0.92 1.41; Br5 -1.74 -2.00 2.81; Si(s) -0.58 -0.67 -0.49"}}, "run_times": ["a search for a fragment's poses with the learned potential PET-MAD (94 atoms): 169 s on 16 vCPUs (AMD EPYC).", "a search for a step's saddles with the learned potential PET-MAD (95 atoms): 2,527 s on 16 vCPUs (Intel Xeon).", "rev-vdW-DF2 search for a saddle and its ends in our DFT code, with the learned potential PET-MAD choosing the steps (95 atoms): 2,069 s on 16 vCPUs (Intel Xeon).", "rev-vdW-DF2 relaxation of a slab in our DFT code (90 atoms): 52 s on 16 vCPUs (Intel Xeon).", "rev-vdW-DF2 single point on a slab in our DFT code, with a search for lower electronic states, 3 runs (90 to 95 atoms): 31 to 297 s each on 16 vCPUs (AMD EPYC, Intel Xeon).", "r²SCAN+rVV10 single point on a slab in our DFT code, with a search for lower electronic states, 2 runs (90 to 95 atoms): 119 to 174 s each on 16 vCPUs (AMD EPYC).", "optB88-vdW single point on a slab in our DFT code, with a search for lower electronic states, 2 runs (90 to 95 atoms): 33 to 40 s each on 16 vCPUs (AMD EPYC).", "RPBE single point on a slab in our DFT code, with a search for lower electronic states, 2 runs (90 to 95 atoms): 44 to 79 s each on 16 vCPUs (AMD EPYC, Intel Xeon).", "searches for saddles and their ends with a learned potential, and not DFT (95 atoms): 32 s on one shared H100.", "rev-vdW-DF2 force constants of an adsorbate by finite differences in our DFT code (95 atoms): 536 s on 16 vCPUs (AMD EPYC)."]}